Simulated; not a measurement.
{"formula": "Mn3AsO8", "space_group": "P6_3mc", "property": "band gap", "method": {"name": "HSE06, without phonons or spin–orbit coupling", "program": "dft", "known_error": "In our tests HSE06 and r²SCAN disagreed on which magnets are half-metals, as on Co₂MnSi and Co₂FeSi, and we have no test of one spin's gap against measurement."}, "notes": ["HSE06 exaggerates a metal's splitting of the spins, and can make a half-metal of one that really has no such gap, or no moments.", "The calculation keeps the crystal's symmetry, so it could miss a gap that needs orbitals or charges to order, or atoms to pair.", "The remaining notes are on the crystal's structure and ground state.", "r²SCAN+U can choose the wrong magnetic order, or give one to a crystal that really has none."], "caution": "The crystal's structure or ground state is in some doubt; see the notes after the results.", "structure": {"cell": {"a": 5.759, "c": 8.651}, "sites": [["Mn", "6c", 0.1684, 0.8316, 0], ["As", "2b", "1/3", "2/3", 0.2794], ["O", "2a", 0, 0, 0.0987], ["O", "2b", "1/3", "2/3", 0.894], ["O", "6c", 0.1765, 0.8235, 0.3873], ["O", "6c", 0.4769, 0.5231, 0.1394]], "relaxed_in": "r²SCAN+U (U = 1.7 eV on Mn)", "starting_structure": "a calculated one from the Alexandria database"}, "values": {"band_gap_eV": 0.0, "gap_of_one_spin_eV": 4.62, "sizes_of_the_largest_moments_within_atomic_spheres_μB": {"Mn": 2.96}}, "ground_state": {"method": "r²SCAN+U", "program": "dft", "energy_above_hull_meV_per_atom": 98, "band_gap_eV": 0.0, "magnetic_order": "ferromagnetic"}, "notes_on_the_results": {"notes": ["It is a half-metal in HSE06: the minority spin has a gap of 4.62 eV, with the Fermi level about 2.9 eV above the gap's lower edge.", "In r²SCAN+U it is a half-metal too.", "The remaining notes are on the crystal's structure and ground state.", "The ground state's Fermi level lies about 0.5 eV above a gap of about 1.3 eV, with 2 electrons between them for every 24 atoms.", "The crystal comes out as a metal with its U, which suits insulators: a U favours moments, and an order of charges or orbitals that would open a gap can be missed."]}, "run_times": {"this_property": ["HSE06 single point with band energies (24 atoms, 100 k-points, bands at 9 k-points, spin-polarised): 4.0 min on 16 vCPUs (AMD EPYC).", "HSE06 single point with band energies (24 atoms, 100 k-points, bands at 9 k-points, spin-polarised): 2.5 min on 32 vCPUs (AMD EPYC).", "PBEsol+U single point, 2 runs (24 atoms, 18 k-points, spin-polarised): 12 to 13 s each on 4 vCPUs (AMD EPYC).", "PBEsol+U search for the lowest filling of the orbitals (24 atoms, 18 k-points, spin-polarised, light settings): 64 s on 4 vCPUs (AMD EPYC).", "Together these used 2.5 vCPU-hours."]}}